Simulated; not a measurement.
{"formula": "LaInO", "space_group": "P4/nmm", "property": "surface energy and work function", "of": {"face": "(1 0 0)", "termination": "LaInO, with LaInO at 2.04 Å beneath it as cut"}, "method": {"name": "r²SCAN on a slab", "program": "dft", "known_error": "In our r²SCAN tests, work functions were 0.2 eV too low on average and up to 0.7 (37 faces of 16 crystals), and five elements' mean surface energies within 21% of measurement; compounds' are untested."}, "notes": ["The surface stress is rough: in our test on one face of a metal, it went from 0.8 to 1.9 N/m with the mesh and the thickness.", "The cut breaks 11.4 La–In (3.78 Å), 5.7 In–In (3.17 Å), 5.7 La–La (3.76 Å) and 5.7 La–O (2.37 Å) bonds per nm², for the two new faces together.", "The slab is bare and stoichiometric. A learned potential (PET-OMat) chose its cut and starting positions, from which r²SCAN relaxed it. A reconstruction may have been missed, and no other thickness was tried."], "caution": "Some of these results are doubtful; see the notes after them.", "values": {"surface_energy_J_per_m2": 0.66, "work_function_eV": 2.35, "tensile_surface_stress_averaged_over_directions_N_per_m": -1.0, "outer_atoms_move_out_from_slab_middle_A": {"La": -0.11, "In": -0.88, "O": 0.02}}, "structure": {"origin_choice": 2, "cell": {"a": 4.089, "c": 8.576}, "sites": [["La", "2c", 0.25, 0.25, 0.1398], ["In", "2c", 0.25, 0.25, 0.5757], ["O", "2a", 0.75, 0.25, 0]], "relaxed_in": "r²SCAN", "starting_structure": "a calculated one from the Alexandria database", "slab": {"atoms": 24, "thickness_A": 16.4, "surface_cell": {"a": 4.09, "b": 8.58, "gamma": 90.0}}}, "ground_state": {"method": "r²SCAN", "program": "dft", "energy_above_hull_meV_per_atom": 29, "magnetic_order": "none"}, "notes_on_the_results": {"notes": ["The final run, on a finer mesh than the relaxation's, leaves forces of up to 0.09 eV/Å, so the moves are rough.", "Another cut of this face gives 0.71 J/m²."]}, "run_times": {"this_property": ["The learned potential PET-OMat, first guess at the structure, which DFT may not use (6 atoms): 10 s on 4 vCPUs (AMD EPYC).", "The learned potential PET-OMat, screening and relaxations of candidate slabs, 3 runs (at most 112 atoms): from 38 s (1 face) to 2.7 min (12 faces) on 16 vCPUs, summing to 4.3 min.", "r²SCAN relaxation in a fixed cell, 4 runs (cell with vacuum): from 15 s (12 atoms, 81 k-points, 5 steps) to 1.8 min (48 atoms, 27 k-points, 8 steps) on 16 vCPUs (AMD EPYC), summing to 3.2 min.", "r²SCAN single point (24 atoms, 84 k-points, cell with vacuum): 4 s on one H100 GPU.", "r²SCAN single point, 4 runs: from 18 s (6 atoms, 1,568 k-points) to 54 s (12 atoms, 196 k-points, cell with vacuum) on 4 vCPUs, summing to 2.2 min.", "r²SCAN single point, 3 runs: from 20 s (12 atoms, 896 k-points) to 2.2 min (48 atoms, 56 k-points, cell with vacuum) on 16 vCPUs (AMD EPYC), summing to 3.2 min.", "Together these used 3.0 vCPU-hours and 4 s of an H100.", "These runs were for 4 cuts of its faces together."]}}